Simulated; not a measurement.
{"formula": "Sr2Bi2O5", "space_group": "P2_1/m", "property": "point defect", "of": {"defect": "Bi vacancy", "site": ["Bi", "2e", 0.617, 0.25, 0.0364]}, "method": {"name": "HSE06 supercell at one k-point, with the atoms held where r²SCAN left them after a search in PBEsol, and corrected for its size", "program": "VASP 6.6.1, with our DFT code for the band gap and the permittivities, and pydefect 0.10.1 for the correction"}, "notes": ["Only the nearest neighbours are listed, so longer bonds may be left out.", "In such a compound of Bi, HSE06's gap may be too wide as well as too narrow, and the levels' depths err with it."], "caution": "Some of these results are doubtful; see the notes after them.", "values": {"host_band_gap_eV": 3.21, "stable_charges": [3, 1, 0, -1, -3], "transition_levels": [{"charges": "+3/+1", "above_valence_band_eV": 0.24, "below_conduction_band_eV": 2.97}, {"charges": "+1/0", "above_valence_band_eV": 1.2, "below_conduction_band_eV": 2.02}, {"charges": "0/-1", "above_valence_band_eV": 1.74, "below_conduction_band_eV": 1.47}, {"charges": "-1/-3", "above_valence_band_eV": 2.98, "below_conduction_band_eV": 0.23}]}, "structure": {"cell": {"a": 7.433, "b": 6.186, "c": 7.666, "beta": 104.49}, "sites": [["Sr", "2e", 0.1058, 0.25, 0.1495], ["Sr", "2e", 0.1325, 0.25, 0.6579], ["Bi", "2e", 0.617, 0.25, 0.0364], ["Bi", "2e", 0.6333, 0.25, 0.5256], ["O", "2e", 0.5162, 0.25, 0.7518], ["O", "4f", 0.1719, 0.5106, 0.4091], ["O", "4f", 0.1865, 0.5106, 0.9276]], "relaxed_in": "r²SCAN", "starting_structure": "a calculated one from the Materials Project"}, "ground_state": {"method": "r²SCAN", "program": "our DFT code", "energy_above_hull_meV_per_atom": 0, "magnetic_order": "none"}, "notes_on_the_results": {"notes": ["Charges from +3 to −3 were calculated, in a supercell of 54 atoms whose images lie 9.7 Å apart. There, at one mean-value k-point, away from Γ, VASP relaxed 50 defect structures with PBEsol, and then, with r²SCAN, the best at each charge that the defect held. A relaxation stops, often at its first step in the second functional, once it is predicted to gain under 4 meV more in the first or 8 meV in the second, and that gain is counted. One that runs out of steps may have up to 50 meV left. The size correction (after Kumagai and Oba) uses a static permittivity of 8.6 to 10.5 by axis. Of two sites it is on the one that is lowest at a charge of −3, by 0.44 eV in PBEsol. Its other charges were started only there, and on another site its levels may differ.", "VASP then ran HSE06 on seven of the defect's structures and on the perfect cell, with the atoms held. Those are the states that were stable in r²SCAN or might become so, and the hybrid hasn't tested any other charge. The valence-band top is the perfect cell's highest level, moved by r²SCAN's step from its k-point to the true top, and the gap of 3.2 eV is HSE06's by our DFT code. These values leave out spin–orbit coupling, which narrows the ground state's gap by 0.06 eV.", "As the Fermi level rises through the gap, the defect's charge goes from +3 to +1, then 0, then −1, then −3. (+3/+1) lies 0.24 eV above the valence-band top and 2.97 eV below the conduction-band bottom. It takes more than one electron at once (negative U), and there the charge +2 lies 0.22 eV higher. (+1/0) lies 1.20 eV above the valence-band top and 2.02 eV below the conduction-band bottom. (0/−1) lies 1.74 eV above the valence-band top and 1.47 eV below the conduction-band bottom. (−1/−3) lies 2.98 eV above the valence-band top and 0.23 eV below the conduction-band bottom. It takes more than one electron at once (negative U), and there the charge −2 lies 0.47 eV higher.", "Counting from the valence-band top, the study from r²SCAN's energies, in the same gap, has (+3/+2) at 0.34 eV; (+2/+1) at 0.35 eV; (+1/0) at 0.98 eV; (0/−1) at 1.65 eV; (−1/−3) at 2.80 eV.", "At a charge of −3, its 3 nearest O (at first 2.05 to 2.12 Å away) move by 0.2 to 0.5 Å outwards. At a charge of −1, one O atom nearby moves 2.3 Å, and then has 1 O at 1.47 Å. At a charge of 0, with one unpaired electron and 83% of the atoms' spin on two O, one O atom nearby moves 2.3 Å, and then has 1 O at 1.38 Å. At a charge of +1, one O atom nearby moves 3.1 Å, into the empty site, and then has 1 O at 1.45 Å, and 3 atoms have between them formed 2 O–O bonds of 1.45 to 1.48 Å. At a charge of +3, one O atom nearby moves 2.8 Å, and then has 2 Bi at 2.07 to 2.26 Å and 1 Sr at 2.72 Å, while one other O atom moves 2.0 Å, and two O have formed a bond of 1.44 Å.", "At a charge of 0, HSE06 leaves a force of 2.0 eV/Å, net of any in the perfect cell, on an atom, so that state might gain up to some tenths of an eV by relaxing.", "At a charge of +3 and +1 at least one starting structure didn't settle, or rearranged the whole cell, and is left out. At a charge of −1 or above, the vacancy's holes can bond the anions around it in many ways. So further starting structures brought those anions together, or moved one towards the empty site. The most promising new structures, if any, were also relaxed in r²SCAN, and count where it finds them clearly lower. A still lower one isn't ruled out. That near the valence-band top, and at so high a charge, (+3/+1) may not lie in the gap at all, given the error of the correction for the cell's size. That near the conduction-band bottom, and at so high a charge, (−1/−3) may not lie in the gap at all, given the error of the correction for the cell's size.", "The remaining notes are on the crystal's structure and ground state.", "Without spin–orbit coupling, a wide gap in r²SCAN of an oxide of Bi is typically within about 10% of the measured edge of absorption."], "on_the_method": {"known_error": "This sort of defect wasn't checked systematically, but donors' levels deeper than 0.1 eV were 0.3 eV from measured ones on average, and anion vacancies' 0.5 eV."}}, "run_times": {"this_property": ["Our DFT code, r²SCAN single point (18 atoms, 24 k-points): 19 s on 4 vCPUs (Intel Xeon Platinum 8259CL).", "Our DFT code, HSE06 single point with band energies (18 atoms, 24 k-points, bands at 3 k-points): 1.8 min on 16 vCPUs (AMD EPYC).", "Our DFT code, r²SCAN single point with band energies (18 atoms, 75 k-points, bands at 4 k-points): 19 s on 4 vCPUs (AMD EPYC).", "Our DFT code, r²SCAN DFPT Γ-point phonons, permittivity and Born charges with their ground state (18 atoms, 48 k-points, further k-points of its own for the field's response): 92 s on 16 vCPUs (AMD EPYC).", "pydefect, finite-size charge corrections, 62 runs: 1 to 3 s each on 4 vCPUs, summing to 2.6 min.", "Its runs, timed or not, include those on the perfect crystal, and the semilocal search for the defect's structures."]}}